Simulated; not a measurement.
{"material": "amorphous SiO₂/largely crystalline HfO₂ with an oxide layer of 75% Gd and 25% Ba", "family": "dipole layers between amorphous silica and largely crystalline hafnia", "design": {"dopant": "Ba", "codopant": "Gd", "share": 75}, "added_cations_1e14_per_cm2": {"Ba": 1.81, "Gd": 5.44}, "method": "Learned potentials made this structure. NEP89 quenched the two films, and PET-MAD relaxed them, and then, with every mass set to 25 u, melted the middle of the stack at 5000 K, held it at 3200 K for 4.5 ps, cooled it to 1400 K in 9 ps and then to 100 K, and relaxed it. r²SCAN in VASP at 420 eV (PAW, Γ point, dipole correction) then relaxed it for up to 12 steps, towards 0.12 eV/Å. Atoms tagged 0 stayed where the potentials put them, and those tagged 2 moved as one body. A threshold shift is the vacuum step of a blank, which is the same stack with a layer of HfO₂, less this stack's. The learned potential is poor for open 4f shells, so it melted Y in place of Gd, and only the DFT relaxation tells the two apart. There Gd is trivalent, with its 4f electrons held in the core, so their levels are left out of the gap. Our DFT code has no PAW file of Eu, Gd or Yb with 4f in the core, so VASP calculated these cells. The undoped ones are our DFT code's.", "check_against_measurements": "This method missed its check: for six elements, differences between mean shifts were 0.32 V off, where 0.25 was allowed and predicting no change gives 0.44. That supports a large change's direction, and not its size. The other quantities are unchecked. No measured shift was compared for Ba. Measured with Gd alone, in other stacks: about −0.35 V from a cap of unknown dose, though +0.11 V without the gate's silicon overlayer (Caraveo-Frescas et al., Applied Physics Letters, 2012).", "limits": "There is no silicon channel, gate metal or fixed charge, and the layer was put at the interface by hand. The potentials have no explicit long-range electrostatics. PET-MAD's energies favour large dipoles more than r²SCAN's do, so it probably exaggerates differences between layers. The slab's free faces can set its gap. The melt's height is fixed by an assumed volume for each oxide, which the added thickness mostly repeats.", "note": "This is one small glass. Its step scatters from glass to glass by 0.6 to 1.2 V, depending on the layer, so only the mean of many is a prediction. A state's shares are of its weight inside VASP's PAW spheres, and another division would give other shares.", "zero_of_the_shifts": "The blank only adds HfO₂ to HfO₂, which should shift nothing, yet its vacuum step lies 0.26 ± 0.05 V from that of the stack with no layer, for an unknown cause. So the zero of these shifts is unsure by about that much, and those from the blank were mostly more negative than the measured ones.", "threshold_shift_of_all_cells_V": {"mean": -0.857, "standard_error": 0.074, "cells": 128, "mean_from_the_stack_with_no_layer": -0.592}, "r2SCAN": {"vacuum_step_hafnia_less_silica_eV": -0.206, "slab_gap_eV": 3.655, "highest_filled_state_shares": {"Si": 0.0, "O": 0.87, "Hf": 0.13, "Gd": 0.0, "Ba": 0.0}, "lowest_empty_state_shares": {"Si": 0.11, "O": 0.3, "Hf": 0.18, "Gd": 0.41, "Ba": 0.01}, "threshold_shift_V": -1.816, "largest_force_left_eV_per_angstrom": 0.162, "dopants": {"Ba": {"effective_coordination_number": 6.31, "oxygen_bond_angstrom": 2.746, "share_of_its_oxygens_on_Si": 0.69, "share_of_its_oxygens_on_Hf": 0.5}, "Gd": {"effective_coordination_number": 5.39, "oxygen_bond_angstrom": 2.29, "share_of_its_oxygens_on_Si": 0.59, "share_of_its_oxygens_on_Hf": 0.52}}, "Si_O_Si_bridges": 39, "oxygens_on_one_Si": 18, "O_O_bonds": 0}, "structure_from_the_learned_potentials": {"cell_angstrom": [10.5, 10.5, 29.0], "elements": "Si O Si O Si O Si Si O O O Si O Si O O O Si O O O O Si O Si O O O O Si O O O O O O Si Si Si Si Si O O O O O Si O O O O O O O O O Si O O O Si Si O O O Si O Si O O Si Si O O Hf Hf O O Hf O Hf O O O O Hf Hf O Hf O Hf O O Hf O O O O O Hf O Hf O O O O Hf O O O O Hf O O Hf O O Hf Hf O O Hf O Hf Hf O Hf O O O Hf O O O Hf O O O O O O Hf Hf O O O O O O Gd Gd Ba O O O Gd Gd O Gd Ba O Gd O", "tags": "0101000011111101111111011001100100101110100001111000001000010100110100101212211221211221122211122111212111112212111122111222121212212212221212221111111111111111111", "positions_angstrom": [[3.743, 9.258, 7.118], [4.753, 3.517, 10.957], [0.996, 9.025, 6.277], [3.715, 1.166, 10.622], [5.669, 6.847, 7.284], [3.729, 0.395, 7.332], [1.188, 6.043, 5.957], [9.689, 3.949, 5.726], [8.553, 2.755, 10.02], [0.543, 0.302, 12.215], [9.713, 6.112, 14.453], [8.709, 1.401, 9.162], [1.448, 7.308, 9.98], [1.247, 3.436, 10.395], [6.398, 7.084, 8.71], [7.086, 7.37, 13.724], [2.515, 2.014, 14.864], [4.147, 1.546, 14.662], [0.264, 4.516, 9.711], [7.339, 9.624, 12.611], [1.989, 8.499, 19.729], [0.812, 1.921, 16.629], [3.985, 4.706, 6.079], [9.273, 4.303, 12.117], [0.896, 1.427, 15.106], [5.349, 4.508, 5.153], [6.988, 3.467, 6.987], [0.68, 1.948, 10.22], [1.626, 3.892, 11.871], [10.188, 5.199, 8.392], [9.614, 4.097, 7.353], [1.258, 7.858, 14.46], [8.946, 6.193, 8.676], [3.477, 3.138, 6.317], [2.997, 8.294, 12.427], [4.702, 2.614, 8.399], [5.473, 3.5, 12.42], [7.886, 8.101, 12.48], [3.979, 2.552, 9.874], [4.295, 1.884, 7.014], [8.098, 3.82, 11.169], [2.595, 9.152, 5.969], [4.532, 5.652, 7.329], [8.241, 4.316, 5.021], [0.747, 9.041, 7.888], [2.64, 3.458, 9.534], [2.695, 7.459, 13.769], [7.861, 7.476, 10.962], [9.237, 0.238, 10.222], [8.18, 1.117, 5.982], [0.695, 7.567, 5.61], [9.844, 1.242, 7.992], [0.072, 10.287, 5.789], [0.232, 5.026, 5.14], [1.485, 9.948, 10.099], [2.716, 5.594, 5.554], [6.854, 4.629, 5.835], [5.634, 1.477, 6.202], [7.288, 1.22, 8.393], [7.0, 3.048, 12.14], [9.772, 1.103, 6.34], [10.138, 7.666, 14.381], [5.046, 8.304, 6.782], [3.22, 8.6, 8.511], [7.304, 5.03, 10.361], [7.651, 6.464, 9.663], [6.85, 6.189, 6.345], [1.677, 8.597, 9.136], [0.929, 5.877, 7.568], [10.278, 2.436, 5.542], [0.302, 0.445, 10.634], [7.044, 1.832, 6.897], [7.175, 0.842, 17.944], [3.093, 3.131, 21.967], [5.348, 1.439, 18.142], [1.845, 6.623, 23.553], [5.948, 4.878, 23.977], [6.127, 5.45, 16.065], [3.03, 10.168, 19.792], [0.698, 4.874, 23.979], [1.845, 3.125, 23.553], [4.387, 1.45, 20.159], [8.343, 3.125, 21.967], [4.14, 0.102, 13.92], [7.705, 0.002, 15.213], [9.756, 8.373, 22.449], [7.095, 3.126, 23.554], [2.041, 0.205, 18.139], [2.308, 3.348, 16.748], [0.7, 8.374, 23.973], [4.507, 8.377, 22.449], [5.622, 10.127, 22.163], [3.944, 4.832, 20.198], [4.65, 5.655, 14.725], [1.437, 3.316, 18.666], [0.7, 1.376, 23.976], [8.342, 6.629, 21.966], [9.504, 1.526, 20.263], [9.723, 8.178, 20.384], [8.096, 9.844, 17.144], [3.141, 4.879, 23.925], [8.441, 6.954, 19.753], [0.371, 6.622, 22.163], [6.512, 8.364, 16.5], [4.493, 8.336, 20.316], [4.036, 7.633, 14.753], [5.609, 8.172, 18.569], [7.572, 8.648, 18.808], [0.373, 3.126, 22.163], [3.091, 10.125, 21.965], [9.864, 10.307, 17.824], [9.758, 4.874, 22.45], [1.358, 5.966, 19.022], [4.781, 2.571, 13.568], [2.966, 2.945, 19.964], [9.413, 3.068, 18.178], [8.392, 1.379, 23.925], [1.844, 10.124, 23.55], [0.354, 1.33, 18.677], [3.888, 3.027, 18.093], [10.393, 2.306, 14.179], [9.758, 1.376, 22.449], [5.949, 1.376, 23.978], [7.093, 6.626, 23.552], [8.276, 3.041, 19.803], [3.142, 8.376, 23.924], [2.947, 6.768, 19.864], [3.141, 1.378, 23.918], [9.107, 6.316, 17.821], [8.389, 4.877, 23.922], [4.507, 4.877, 22.45], [9.246, 4.876, 20.133], [8.392, 8.376, 23.925], [8.341, 10.127, 21.968], [10.458, 4.846, 18.208], [5.621, 3.126, 22.164], [3.092, 6.626, 21.966], [5.95, 8.379, 23.976], [6.482, 6.366, 19.175], [0.369, 10.125, 22.163], [4.674, 10.034, 18.367], [4.509, 1.376, 22.447], [7.095, 10.126, 23.554], [5.621, 6.628, 22.162], [0.889, 4.675, 16.394], [6.442, 3.142, 18.966], [2.672, 5.852, 13.568], [1.75, 1.33, 20.289], [4.849, 1.499, 16.097], [0.342, 4.389, 13.539], [5.255, 4.896, 18.147], [1.115, 8.473, 17.298], [3.679, 4.494, 15.91], [0.579, 10.407, 14.852], [9.496, 8.333, 13.001], [9.2, 0.228, 13.615], [5.991, 9.28, 14.514], [5.342, 5.005, 12.981], [7.928, 6.597, 15.911], [3.341, 5.993, 10.77], [4.06, 6.843, 18.12], [2.778, 10.4, 12.087], [9.394, 8.334, 15.667]]}, "structure_after_r2SCAN": {"cell_angstrom": [10.5, 10.5, 29.0], "elements": "Si O Si O Si O Si Si O O O Si O Si O O O Si O O O O Si O Si O O O O Si O O O O O O Si Si Si Si Si O O O O O Si O O O O O O O O O Si O O O Si Si O O O Si O Si O O Si Si O O Hf Hf O O Hf O Hf O O O O Hf Hf O Hf O Hf O O Hf O O O O O Hf O Hf O O O O Hf O O O O Hf O O Hf O O Hf Hf O O Hf O Hf Hf O Hf O O O Hf O O O Hf O O O O O O Hf Hf O O O O O O Gd Gd Ba O O O Gd Gd O Gd Ba O Gd O", "tags": "0101000011111101111111011001100100101110100001111000001000010100110100101212211221211221122211122111212111112212111122111222121212212212221212221111111111111111111", "positions_angstrom": [[3.743, 9.258, 7.118], [4.844, 3.594, 10.861], [0.996, 9.025, 6.277], [3.701, 1.261, 10.586], [5.669, 6.847, 7.284], [3.729, 0.395, 7.332], [1.188, 6.043, 5.957], [9.689, 3.949, 5.726], [8.552, 2.812, 10.003], [0.586, 0.485, 12.136], [9.781, 6.392, 14.261], [8.704, 1.449, 9.16], [1.427, 7.324, 9.986], [1.291, 3.489, 10.36], [6.398, 7.084, 8.71], [7.125, 7.553, 13.575], [2.538, 2.174, 14.74], [4.159, 1.694, 14.559], [0.273, 4.558, 9.716], [7.299, 9.816, 12.432], [2.106, 8.685, 19.529], [0.855, 2.101, 16.488], [3.985, 4.706, 6.079], [9.344, 4.399, 12.07], [0.899, 1.596, 14.974], [5.349, 4.508, 5.153], [6.988, 3.467, 6.987], [0.724, 2.014, 10.064], [1.695, 3.866, 11.848], [10.188, 5.199, 8.392], [9.614, 4.097, 7.353], [1.316, 8.124, 14.219], [8.946, 6.193, 8.676], [3.477, 3.138, 6.317], [3.115, 8.383, 12.223], [4.702, 2.614, 8.399], [5.524, 3.606, 12.337], [7.902, 8.309, 12.341], [3.989, 2.637, 9.853], [4.295, 1.884, 7.014], [8.155, 3.907, 11.158], [2.595, 9.152, 5.969], [4.532, 5.652, 7.329], [8.241, 4.316, 5.021], [0.747, 9.041, 7.888], [2.681, 3.574, 9.496], [2.741, 7.614, 13.588], [7.89, 7.608, 10.859], [9.251, 0.314, 10.233], [8.18, 1.117, 5.982], [0.695, 7.567, 5.61], [9.844, 1.242, 7.992], [0.072, 10.287, 5.789], [0.232, 5.026, 5.14], [1.479, 9.99, 10.052], [2.716, 5.594, 5.554], [6.854, 4.629, 5.835], [5.634, 1.477, 6.202], [7.288, 1.22, 8.393], [7.066, 3.144, 12.148], [9.772, 1.103, 6.34], [10.186, 7.955, 14.201], [5.046, 8.304, 6.782], [3.22, 8.6, 8.511], [7.325, 5.107, 10.382], [7.669, 6.518, 9.651], [6.85, 6.189, 6.345], [1.673, 8.613, 9.148], [0.929, 5.877, 7.568], [10.278, 2.436, 5.542], [0.341, 0.538, 10.559], [7.044, 1.832, 6.897], [7.261, 1.027, 17.746], [3.196, 3.332, 21.722], [5.445, 1.622, 17.975], [1.948, 6.823, 23.309], [6.051, 5.078, 23.733], [6.17, 5.624, 15.832], [3.125, 10.355, 19.569], [0.801, 5.074, 23.735], [1.948, 3.326, 23.309], [4.478, 1.64, 19.952], [8.446, 3.325, 21.723], [4.119, 0.223, 13.883], [7.733, 0.2, 15.058], [9.86, 8.574, 22.205], [7.198, 3.326, 23.309], [2.113, 0.368, 17.929], [2.357, 3.509, 16.582], [0.803, 8.574, 23.729], [4.61, 8.578, 22.204], [5.725, 10.327, 21.919], [4.027, 5.026, 19.96], [4.676, 5.818, 14.574], [1.51, 3.526, 18.48], [0.803, 1.576, 23.732], [8.445, 6.829, 21.722], [9.59, 1.727, 20.042], [9.844, 8.358, 20.132], [8.182, 10.026, 16.975], [3.244, 5.079, 23.681], [8.54, 7.15, 19.543], [0.474, 6.822, 21.919], [6.582, 8.542, 16.34], [4.6, 8.513, 20.096], [4.056, 7.777, 14.593], [5.702, 8.36, 18.361], [7.664, 8.844, 18.618], [0.476, 3.326, 21.918], [3.194, 10.325, 21.721], [9.932, 10.511, 17.649], [9.86, 5.074, 22.206], [1.494, 6.16, 18.74], [4.795, 2.673, 13.436], [3.049, 3.128, 19.749], [9.496, 3.272, 17.975], [8.495, 1.579, 23.68], [1.947, 10.324, 23.306], [0.436, 1.511, 18.492], [3.951, 3.168, 17.892], [10.397, 2.498, 14.075], [9.861, 1.576, 22.205], [6.052, 1.576, 23.734], [7.196, 6.827, 23.308], [8.373, 3.235, 19.587], [3.245, 8.576, 23.679], [3.052, 6.961, 19.636], [3.244, 1.578, 23.674], [9.245, 6.53, 17.622], [8.492, 5.077, 23.677], [4.61, 5.077, 22.206], [9.366, 5.072, 19.906], [8.496, 8.577, 23.681], [8.444, 10.328, 21.723], [10.548, 5.043, 18.012], [5.724, 3.326, 21.92], [3.195, 6.826, 21.722], [6.053, 8.579, 23.732], [6.607, 6.553, 18.907], [0.472, 10.325, 21.919], [4.772, 10.221, 18.175], [4.612, 1.576, 22.203], [7.198, 10.326, 23.31], [5.724, 6.828, 21.918], [0.928, 4.816, 16.164], [6.536, 3.317, 18.769], [2.663, 6.006, 13.414], [1.85, 1.519, 20.062], [4.933, 1.675, 15.949], [0.455, 4.602, 13.519], [5.335, 5.068, 17.927], [1.139, 8.632, 17.159], [3.714, 4.65, 15.734], [0.545, 10.59, 14.708], [9.5, 8.606, 12.837], [9.136, 0.534, 13.421], [6.009, 9.464, 14.382], [5.349, 5.126, 12.845], [8.002, 6.778, 15.751], [3.433, 6.067, 10.675], [4.161, 7.057, 17.901], [2.785, 10.52, 12.076], [9.442, 8.581, 15.506]]}, "run_times": ["melt and quench of 2 cells with the learned potential PET-MAD, 64 runs (163 atoms): 2,073 to 5,103 s each on 4 vCPUs (AMD EPYC, Intel Xeon).", "r²SCAN relaxation in VASP, 128 runs (163 atoms): 1,079 to 4,768 s each on 16 vCPUs (AMD EPYC, Intel Xeon).", "HSE06 single point in VASP, 4 runs (163 atoms): 1,829 to 2,457 s each on 16 vCPUs (AMD EPYC, Intel Xeon)."]}